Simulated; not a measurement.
{"material": "amorphous SiO₂/largely crystalline HfO₂ with an oxide layer of 50% Mg and 50% Po, at 10.9×10¹⁴ cations/cm²", "family": "thinner and thicker dipole layers between amorphous silica and largely crystalline hafnia", "design": {"dopant": "Mg", "codopant": "Po", "share": 50, "cations": 12}, "added_cations_1e14_per_cm2": {"Mg": 5.44, "Po": 5.44}, "method": "Learned potentials made this structure. NEP89 quenched the two films, and PET-MAD relaxed them, and then, with every mass set to 25 u, melted the middle of the stack at 5000 K, held it at 3200 K for 4.5 ps, cooled it to 1400 K in 9 ps and then to 100 K, and relaxed it. r²SCAN at 500 eV (PAW, Γ point, dipole correction) then relaxed it for up to 12 steps, towards 0.12 eV/Å. Atoms tagged 0 stayed where the potentials put them, and those tagged 2 moved as one body. The undoped stacks' and crystalline oxides' values were calculated beforehand in the DFT code, with the same PAW files. A threshold shift is the vacuum step of a blank, which is the same stack with a layer of HfO₂, less this stack's. The blank's layer has as many cations as this one. What HSE06 adds to the blank is taken from a blank with eight. No cell was tested for whether bonds still join the silica to the hafnia.", "check_against_measurements": "At this dose the method failed its check. With La, Al and Y, mean shifts from the blank were 0.37 V off, where predicting no shift gives 0.29, though the three came out in the measured order. From the stack with no layer, which wasn't the check's zero, they were 0.20 V off. The measured values were interpolated or scaled from other doses, and the other elements and quantities are unchecked at this one. Measured with Mg alone, in other stacks: −0.2 V (Ritzenthaler et al., ICICDT 2015) and −0.5 V (Sato et al., VLSI Symposium 2008), both at unknown doses. No measured shift was compared for Po.", "limits": "There is no silicon channel, gate metal or fixed charge, and the layer was put at the interface by hand. The potentials have no explicit long-range electrostatics. PET-MAD's energies favour large dipoles more than r²SCAN's do, so it probably exaggerates differences between layers. The slab's free faces can set its gap. The melt's height is fixed by an assumed volume for each oxide, which the added thickness mostly repeats.", "note": "This is one small glass. Its step scatters from glass to glass by 0.6 to 1.2 V, depending on the layer, so only the mean of many is a prediction. A state's shares are as the DFT code divides it among the atoms, and another division would give other shares.", "zero_of_the_shifts": "The blank only adds HfO₂ to HfO₂, which should shift nothing, yet its vacuum step lies 0.41 ± 0.05 V from that of the stack with no layer, for an unknown cause. So the zero of these shifts is unsure by about that much, and those from the blank were mostly more negative than the measured ones.", "threshold_shift_of_all_cells_V": {"mean": -0.661, "standard_error": 0.072, "cells": 127, "mean_from_the_stack_with_no_layer": -0.252}, "r2SCAN": {"vacuum_step_hafnia_less_silica_eV": -0.494, "slab_gap_eV": 2.655, "highest_filled_state_shares": {"O": 0.94, "Si": 0.01, "Hf": 0.04, "Mg": 0.0, "Po": 0.0}, "lowest_empty_state_shares": {"O": 0.49, "Si": 0.04, "Hf": 0.01, "Mg": 0.01, "Po": 0.46}, "threshold_shift_V": -1.114, "largest_force_left_eV_per_angstrom": 0.086, "dopants": {"Mg": {"effective_coordination_number": 4.42, "oxygen_bond_angstrom": 2.035, "share_of_its_oxygens_on_Si": 0.64, "share_of_its_oxygens_on_Hf": 0.45}, "Po": {"effective_coordination_number": 3.79, "oxygen_bond_angstrom": 2.094, "share_of_its_oxygens_on_Si": 0.56, "share_of_its_oxygens_on_Hf": 0.4}}, "Si_O_Si_bridges": 35, "oxygens_on_one_Si": 27, "O_O_bonds": 0}, "structure_from_the_learned_potentials": {"cell_angstrom": [10.5, 10.5, 30.0], "elements": "O Si O O O O Si O O O Si O O O Si O O Si O Si O Si O O O Si O Si Si O Si Si O O O O Si O O O O O Si O O O O O Si Si Si Si O O O O O O O O Si O O Si Si Si O O Si O Si O Hf O O O Hf Hf Hf O O O Hf Hf O O O Hf Hf O O Hf O O O O Hf O O Hf Hf Hf O O O O O O Hf O Hf O O O O O Hf O Hf Hf O Hf O Hf O O O O O O Hf O Hf O O O O O Hf Hf O O O O O O O O O Mg O O Mg O Po Po O O O Po O O O Mg Po O O O O Po Mg Po Mg Mg", "tags": "101011110110010110111010100010111101110000100001001010100100000101101100222222211122122112121111122112221122211121212121212121212211221212111211111111111111111111111111111111", "positions_angstrom": [[5.076, 1.38, 12.797], [9.276, 6.598, 8.873], [1.134, 10.094, 9.908], [2.996, 5.014, 5.156], [8.989, 2.94, 10.17], [7.182, 8.282, 11.361], [1.527, 1.961, 15.132], [0.394, 10.204, 12.458], [1.563, 6.036, 6.887], [8.749, 6.377, 10.412], [0.18, 0.318, 11.003], [9.256, 2.443, 7.441], [2.486, 1.594, 8.88], [2.478, 4.113, 13.371], [8.118, 1.306, 7.33], [9.174, 0.314, 10.402], [2.372, 6.717, 11.741], [5.619, 5.34, 8.427], [4.127, 8.621, 12.613], [2.623, 0.267, 9.818], [6.925, 9.709, 13.604], [3.418, 9.474, 7.41], [3.126, 0.482, 11.328], [8.483, 7.932, 8.355], [0.492, 7.627, 15.874], [4.455, 5.193, 5.859], [5.246, 6.572, 5.497], [1.819, 4.564, 6.223], [6.408, 2.281, 12.7], [4.248, 5.209, 7.517], [2.168, 7.547, 15.445], [0.117, 3.213, 10.241], [2.434, 1.291, 13.984], [0.437, 4.526, 11.113], [0.328, 7.123, 8.819], [7.586, 6.128, 12.901], [6.333, 9.374, 15.114], [4.821, 5.954, 12.417], [0.644, 3.569, 8.728], [4.739, 2.2, 7.573], [10.146, 8.079, 6.445], [4.772, 8.794, 6.834], [8.243, 7.11, 11.799], [6.522, 4.073, 7.908], [7.016, 1.912, 6.296], [3.622, 9.763, 9.013], [6.17, 6.789, 7.955], [7.143, 1.46, 11.422], [5.922, 2.996, 6.817], [5.887, 7.631, 6.581], [8.147, 1.545, 10.145], [8.675, 8.676, 6.929], [5.292, 9.216, 18.068], [8.685, 10.321, 6.978], [0.701, 1.91, 11.01], [0.257, 4.085, 6.12], [2.465, 3.141, 6.745], [9.673, 7.677, 12.495], [2.119, 8.528, 7.263], [7.323, 1.287, 8.744], [10.026, 3.853, 7.574], [3.101, 0.407, 6.677], [5.366, 3.873, 5.557], [5.035, 4.627, 11.404], [0.922, 7.451, 7.326], [1.611, 8.565, 19.634], [3.84, 3.648, 11.151], [9.201, 5.213, 7.974], [3.666, 7.045, 12.694], [5.546, 5.322, 10.02], [3.167, 1.871, 7.425], [7.318, 8.254, 6.091], [9.681, 2.485, 23.314], [8.326, 9.489, 24.775], [3.075, 5.985, 24.785], [8.326, 5.985, 24.776], [9.694, 5.984, 23.308], [7.024, 4.232, 24.414], [9.694, 9.486, 23.306], [0.291, 7.691, 19.732], [0.122, 2.443, 14.384], [6.227, 3.808, 12.206], [1.779, 7.735, 24.415], [7.031, 7.736, 24.406], [4.476, 5.98, 21.148], [8.267, 0.749, 22.824], [5.876, 2.487, 24.843], [1.407, 4.426, 17.297], [8.974, 7.741, 20.459], [3.018, 4.228, 22.834], [0.337, 3.009, 18.276], [1.771, 0.737, 24.422], [3.215, 8.339, 16.411], [9.29, 9.598, 21.2], [5.466, 3.928, 19.295], [4.402, 9.515, 21.159], [7.325, 9.468, 18.309], [0.624, 2.485, 24.844], [5.546, 4.233, 23.03], [10.176, 4.222, 19.902], [3.358, 4.392, 20.46], [4.442, 5.986, 23.312], [0.298, 4.233, 23.031], [5.886, 5.99, 24.834], [7.763, 5.479, 16.463], [6.975, 8.205, 20.066], [3.03, 7.737, 22.83], [5.545, 0.739, 23.03], [4.429, 2.487, 23.321], [3.774, 0.804, 19.11], [2.775, 0.497, 20.825], [10.5, 5.561, 18.301], [5.887, 9.484, 24.836], [8.637, 7.896, 18.228], [5.556, 7.737, 23.018], [9.542, 2.582, 21.079], [7.024, 0.738, 24.413], [4.024, 2.494, 21.05], [4.441, 9.487, 23.314], [0.429, 0.907, 18.285], [3.067, 2.488, 24.803], [6.808, 6.194, 14.776], [8.268, 4.226, 22.826], [9.438, 6.566, 16.876], [0.634, 5.989, 24.839], [5.332, 6.578, 18.533], [3.075, 9.488, 24.786], [10.393, 4.885, 15.828], [0.298, 0.74, 23.031], [3.016, 0.749, 22.835], [8.462, 0.92, 20.72], [2.311, 3.224, 15.873], [1.773, 4.232, 24.421], [8.318, 2.487, 24.794], [1.208, 1.359, 20.023], [0.308, 7.736, 23.021], [3.013, 4.726, 18.484], [8.281, 7.738, 22.821], [5.437, 1.862, 19.427], [4.945, 7.774, 20.138], [6.888, 2.461, 20.947], [0.634, 9.483, 24.837], [6.772, 0.357, 19.737], [1.447, 4.538, 20.62], [2.355, 6.037, 16.3], [7.228, 2.181, 14.079], [5.563, 1.545, 17.439], [1.507, 9.671, 18.412], [9.31, 5.847, 21.119], [2.366, 10.089, 12.982], [3.112, 6.707, 14.206], [9.058, 0.308, 18.75], [6.147, 5.033, 17.625], [8.596, 7.424, 15.118], [6.976, 4.496, 20.788], [10.011, 8.816, 14.212], [5.362, 5.022, 15.589], [5.864, 7.85, 15.172], [2.987, 7.718, 19.343], [3.917, 10.372, 17.084], [8.134, 4.386, 19.165], [5.116, 10.433, 15.304], [8.447, 2.405, 16.486], [3.228, 2.269, 12.357], [5.803, 9.782, 11.887], [7.401, 9.906, 16.245], [1.13, 0.96, 16.354], [1.668, 8.644, 14.154], [1.721, 9.371, 21.02], [1.118, 5.421, 12.776], [6.796, 1.451, 15.923], [9.002, 3.532, 14.992], [3.496, 4.768, 15.034], [3.561, 6.698, 17.75]]}, "structure_after_r2SCAN": {"cell_angstrom": [10.5, 10.5, 30.0], "elements": "O Si O O O O Si O O O Si O O O Si O O Si O Si O Si O O O Si O Si Si O Si Si O O O O Si O O O O O Si O O O O O Si Si Si Si O O O O O O O O Si O O Si Si Si O O Si O Si O Hf O O O Hf Hf Hf O O O Hf Hf O O O Hf Hf O O Hf O O O O Hf O O Hf Hf Hf O O O O O O Hf O Hf O O O O O Hf O Hf Hf O Hf O Hf O O O O O O Hf O Hf O O O O O Hf Hf O O O O O O O O O Mg O O Mg O Po Po O O O Po O O O Mg Po O O O O Po Mg Po Mg Mg", "tags": "101011110110010110111010100010111101110000100001001010100100000101101100222222211122122112121111122112221122211121212121212121212211221212111211111111111111111111111111111111", "positions_angstrom": [[4.991, 1.365, 12.642], [9.276, 6.598, 8.873], [1.09, 10.092, 9.854], [2.996, 5.014, 5.156], [8.96, 2.961, 10.162], [7.029, 8.276, 11.245], [1.373, 2.044, 14.931], [0.3, 10.27, 12.417], [1.563, 6.036, 6.887], [8.708, 6.373, 10.378], [0.145, 0.341, 10.948], [9.256, 2.443, 7.441], [2.486, 1.594, 8.88], [2.405, 4.174, 13.258], [8.118, 1.306, 7.33], [9.148, 0.329, 10.342], [2.342, 6.698, 11.584], [5.619, 5.34, 8.427], [4.052, 8.636, 12.455], [2.58, 0.251, 9.786], [6.734, 9.742, 13.452], [3.418, 9.474, 7.41], [3.064, 0.456, 11.293], [8.483, 7.932, 8.355], [0.284, 7.742, 15.771], [4.455, 5.193, 5.859], [5.246, 6.572, 5.497], [1.819, 4.564, 6.223], [6.319, 2.266, 12.625], [4.248, 5.209, 7.517], [1.956, 7.604, 15.288], [0.084, 3.237, 10.23], [2.339, 1.346, 13.852], [0.347, 4.547, 11.112], [0.328, 7.123, 8.819], [7.508, 6.123, 12.786], [6.066, 9.434, 14.939], [4.766, 5.97, 12.387], [0.644, 3.569, 8.728], [4.739, 2.2, 7.573], [10.146, 8.079, 6.445], [4.772, 8.794, 6.834], [8.126, 7.148, 11.705], [6.522, 4.073, 7.908], [7.016, 1.912, 6.296], [3.622, 9.763, 9.013], [6.17, 6.789, 7.955], [7.123, 1.473, 11.391], [5.922, 2.996, 6.817], [5.887, 7.631, 6.581], [8.132, 1.566, 10.134], [8.675, 8.676, 6.929], [4.998, 9.313, 17.895], [8.685, 10.321, 6.978], [0.686, 1.923, 10.957], [0.257, 4.085, 6.12], [2.465, 3.141, 6.745], [9.518, 7.786, 12.397], [2.119, 8.528, 7.263], [7.323, 1.287, 8.744], [10.026, 3.853, 7.574], [3.101, 0.407, 6.677], [5.366, 3.873, 5.557], [4.972, 4.641, 11.366], [0.922, 7.451, 7.326], [1.363, 8.671, 19.358], [3.771, 3.686, 11.064], [9.201, 5.213, 7.974], [3.593, 7.069, 12.575], [5.538, 5.35, 10.014], [3.167, 1.871, 7.425], [7.318, 8.254, 6.091], [9.426, 2.606, 23.045], [8.071, 9.61, 24.506], [2.82, 6.105, 24.516], [8.071, 6.105, 24.507], [9.439, 6.104, 23.038], [6.77, 4.353, 24.144], [9.439, 9.607, 23.037], [0.008, 7.839, 19.37], [0.027, 2.596, 14.127], [6.138, 3.807, 12.175], [1.524, 7.855, 24.145], [6.776, 7.856, 24.137], [4.254, 6.084, 20.89], [8.012, 0.87, 22.555], [5.621, 2.608, 24.573], [1.214, 4.496, 17.124], [8.728, 7.851, 20.225], [2.763, 4.348, 22.564], [0.117, 3.087, 18.05], [1.516, 0.858, 24.152], [2.977, 8.441, 16.233], [9.043, 9.706, 20.934], [5.228, 4.012, 19.072], [4.136, 9.66, 20.868], [7.038, 9.544, 18.13], [0.369, 2.606, 24.575], [5.292, 4.353, 22.76], [9.932, 4.313, 19.698], [3.149, 4.492, 20.228], [4.187, 6.106, 23.043], [0.043, 4.353, 22.762], [5.631, 6.111, 24.565], [7.616, 5.495, 16.252], [6.725, 8.312, 19.866], [2.775, 7.858, 22.561], [5.29, 0.86, 22.761], [4.174, 2.607, 23.052], [3.468, 0.981, 18.825], [2.481, 0.603, 20.563], [10.298, 5.63, 18.082], [5.632, 9.604, 24.567], [8.329, 7.955, 18.004], [5.302, 7.857, 22.749], [9.27, 2.705, 20.825], [6.769, 0.858, 24.144], [3.774, 2.591, 20.797], [4.186, 9.607, 23.045], [0.131, 1.005, 18.015], [2.812, 2.609, 24.533], [6.637, 6.246, 14.612], [8.013, 4.347, 22.556], [9.231, 6.656, 16.728], [0.379, 6.109, 24.569], [5.143, 6.694, 18.32], [2.82, 9.609, 24.517], [10.242, 4.99, 15.583], [0.043, 0.86, 22.762], [2.762, 0.869, 22.566], [8.208, 1.017, 20.478], [2.146, 3.266, 15.736], [1.518, 4.353, 24.152], [8.063, 2.608, 24.524], [0.857, 1.395, 19.78], [0.053, 7.856, 22.752], [2.837, 4.834, 18.243], [8.026, 7.858, 22.551], [5.193, 1.949, 19.199], [4.69, 7.902, 19.927], [6.653, 2.568, 20.689], [0.379, 9.603, 24.568], [6.503, 0.425, 19.559], [1.231, 4.629, 20.319], [2.142, 6.104, 16.095], [7.105, 2.19, 14.016], [5.414, 1.614, 17.238], [1.318, 9.804, 18.145], [9.098, 5.958, 20.859], [2.264, 10.104, 12.939], [2.986, 6.772, 14.064], [8.772, 0.365, 18.484], [5.959, 5.125, 17.455], [8.4, 7.525, 14.956], [6.741, 4.584, 20.55], [9.816, 8.884, 14.104], [5.211, 5.072, 15.446], [5.665, 7.886, 14.99], [2.734, 7.803, 19.1], [3.634, 10.441, 16.891], [7.895, 4.511, 18.928], [4.803, 10.414, 15.093], [8.479, 2.382, 16.334], [3.149, 2.287, 12.247], [5.677, 9.804, 11.731], [7.146, 9.968, 16.055], [0.899, 1.004, 16.088], [1.437, 8.597, 13.954], [1.467, 9.453, 20.754], [1.087, 5.496, 12.691], [6.753, 1.497, 15.846], [8.885, 3.578, 14.852], [3.356, 4.807, 14.935], [3.375, 6.784, 17.538]]}, "run_times": ["melt and quench of 2 cells with the learned potential PET-MAD, 64 runs (174 atoms): 2,159 to 5,844 s each on 4 vCPUs (AMD EPYC, Intel Xeon).", "r²SCAN relaxation, 128 runs (174 atoms): 508 to 2,954 s each on 16 vCPUs (AMD EPYC, Intel Xeon).", "HSE06 single point, 4 runs (174 atoms): 959 to 1,443 s each on 16 vCPUs (AMD EPYC)."]}